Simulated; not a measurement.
{"series": "Ca through sheets with no defect", "what_changes": "the sheet", "about": "These values are gathered from the members' own records, and the series may have further members that aren't given here. A pair of members is compared in the methods that have both. The methods disagree on it if two put it in opposite orders, each by more than any stated margin, and it's otherwise too close to tell if one is within that margin. Signs are counted likewise. A percentage is null where the mean size is within the margin. Agreement between methods doesn't show that they're right.", "quantities": [{"quantity": "the barrier for one neutral atom to pass through, from where it lands on the upper face (0 where it falls into the opening; a low one can hide a deep trap, as it leaves out the energy to get away), in eV"}, {"quantity": "the atom's binding energy in the deepest minimum that was found at the opening with the sheet's atoms in their places, from the free atom (positive where it binds), in eV", "methods_and_checks": ["Plane-wave PAW DFT in our DFT code, on a neutral, free-standing sheet. r²SCAN+rVV10 (in TaS₂ and NbS₂, rev-vdW-DF2) relaxed the minima and paths, which the learned potential PET-MAD-S 1.6 proposed, and the other functionals are single points at its structures. The barriers are unchecked, as we found no measured one for a metal's passage through a known opening. Against related measurements, mostly on supported sheets or bulk crystals, r²SCAN+rVV10 missed two of our marks. Taking a top under the free atom's energy plus 0.3 eV as passable, it gave 4 of 5 reported outcomes (3 of them inferred with DFT's help), but not the only one that was blocked, Au at bilayer silica. For K on graphene it gave a binding 46% (0.46 eV) stronger, and a height just over 7% lower, than those on graphite, against marks of 25% and 7%. It met our marks on 6 bond lengths in graphene's holes (1.2% off on average; 4 are EXAFS fits of N-doped carbon powders) and on adatoms' sites and magnetism (5 of 6 right, but not Co's site). The search can miss a lower path or minimum. A second one, with other random starts and twice the effort, moved 5 of 58 random cases' barriers by over 0.1 eV: one down by 0.4 eV (53%), and four up by 8 to 14%. Another learned potential led DFT to a barrier over 0.1 eV lower in 2 of 27 (by 4 to 5%), and to such a deeper minimum in 1 of 28 (by 7% of its binding). Cells about twice as large moved 10 barriers by 0.05 eV on average (1.5% of their mean, but 45% of the smallest), and their binding energies by up to 7%, though the cases that depend most on the k-mesh weren't among them. In 4 cases VASP, on the same structures, differed by up to 0.02 eV in the barrier (at most 8%) and up to 0.13 eV in the binding energy (29% of that one)."], "members": [{"member": "graphene", "note": "The finer k-mesh moved r²SCAN+rVV10's binding energy from 1.00 to 1.19 eV, so it probably depends on the cell's size too.", "r²SCAN+rVV10": 1.19, "HSE06+rVV10": 0.9, "rev-vdW-DF2": 0.91, "RPBE": 0.36}, {"member": "hexagonal bilayer SiO₂", "r²SCAN+rVV10": 0.43, "HSE06+rVV10": 0.01, "rev-vdW-DF2": 0.45, "RPBE": -0.53}, {"member": "monolayer 1H-MoSe₂", "r²SCAN+rVV10": 1.43, "HSE06+rVV10": 1.22, "rev-vdW-DF2": 1.02, "RPBE": 0.44}, {"member": "monolayer 1H-MoS₂", "r²SCAN+rVV10": 1.76, "HSE06+rVV10": 1.55, "rev-vdW-DF2": 1.35, "RPBE": 0.75}, {"member": "monolayer 1H-MoTe₂", "r²SCAN+rVV10": 1.39, "HSE06+rVV10": 1.39, "rev-vdW-DF2": 0.95, "RPBE": 0.46}, {"member": "monolayer 1H-NbS₂", "rev-vdW-DF2": 5.18, "r²SCAN+rVV10": 5.33, "RPBE": 4.54}, {"member": "monolayer 1H-TaS₂", "rev-vdW-DF2": 4.81, "r²SCAN+rVV10": 4.99, "RPBE": 4.18}, {"member": "monolayer 1H-WSe₂", "r²SCAN+rVV10": 0.97, "HSE06+rVV10": 0.75, "rev-vdW-DF2": 0.65, "RPBE": 0.06}, {"member": "monolayer 1H-WS₂", "r²SCAN+rVV10": 1.22, "HSE06+rVV10": 0.96, "rev-vdW-DF2": 0.86, "RPBE": 0.25}, {"member": "monolayer 1T-HfSe₂", "note": "The finer k-mesh moved r²SCAN+rVV10's binding energy from 3.74 to 3.46 eV, so it probably depends on the cell's size too. On that mesh the guest leaves a band partly filled, which at this coverage costs an energy that a lone atom wouldn't pay. The finer k-mesh moved r²SCAN+rVV10's barrier from 3.92 to 4.52 eV, so it probably depends on the cell's size too. On that mesh the guest leaves a band partly filled, which at this coverage costs an energy that a lone atom wouldn't pay.", "r²SCAN+rVV10": 3.46, "HSE06+rVV10": 3.09, "rev-vdW-DF2": 3.23, "RPBE": 2.76}, {"member": "monolayer 1T-HfS₂", "note": "The finer k-mesh moved r²SCAN+rVV10's barrier from 4.93 to 5.37 eV, so it probably depends on the cell's size too. On that mesh the guest leaves a band partly filled, which at this coverage costs an energy that a lone atom wouldn't pay.", "r²SCAN+rVV10": 3.68, "HSE06+rVV10": 3.24, "rev-vdW-DF2": 3.47, "RPBE": 2.97}, {"member": "monolayer 1T-PtSe₂", "note": "The finer k-mesh moved r²SCAN+rVV10's barrier from 2.20 to 2.49 eV, so it probably depends on the cell's size too.", "r²SCAN+rVV10": 2.9, "HSE06+rVV10": 2.69, "rev-vdW-DF2": 2.43, "RPBE": 1.9}, {"member": "monolayer 1T-PtS₂", "r²SCAN+rVV10": 3.28, "HSE06+rVV10": 3.07, "rev-vdW-DF2": 2.81, "RPBE": 2.27}, {"member": "monolayer 1T-SnS₂", "note": "In r²SCAN+rVV10 a minimum with an atom of the sheet out of its place lies 0.88 eV deeper.", "r²SCAN+rVV10": 4.11, "HSE06+rVV10": 3.8, "rev-vdW-DF2": 3.9, "RPBE": 3.29}, {"member": "monolayer 1T-TiS₂", "r²SCAN+rVV10": 5.01, "HSE06+rVV10": 4.36, "rev-vdW-DF2": 4.6, "RPBE": 4.12}, {"member": "monolayer 1T-ZrS₂", "note": "The finer k-mesh moved r²SCAN+rVV10's barrier from 4.43 to 4.82 eV, so it probably depends on the cell's size too. On that mesh the guest leaves a band partly filled, which at this coverage costs an energy that a lone atom wouldn't pay.", "r²SCAN+rVV10": 4.15, "HSE06+rVV10": 3.66, "rev-vdW-DF2": 3.87, "RPBE": 3.44}, {"member": "monolayer GaS", "r²SCAN+rVV10": 1.8, "HSE06+rVV10": 1.51, "rev-vdW-DF2": 1.59, "RPBE": 1.11}, {"member": "monolayer GaSe", "r²SCAN+rVV10": 1.8, "HSE06+rVV10": 1.49, "rev-vdW-DF2": 1.51, "RPBE": 1.03}, {"member": "monolayer InSe", "note": "In r²SCAN+rVV10 a minimum with an atom of the sheet out of its place lies 0.96 eV deeper. The finer k-mesh moved r²SCAN+rVV10's binding energy from 2.07 to 1.42 eV, so it probably depends on the cell's size too. On that mesh the guest leaves a band partly filled, which at this coverage costs an energy that a lone atom wouldn't pay. The finer k-mesh moved r²SCAN+rVV10's barrier from 0.97 to 0.65 eV, so it probably depends on the cell's size too. On that mesh the guest leaves a band partly filled, which at this coverage costs an energy that a lone atom wouldn't pay.", "r²SCAN+rVV10": 1.42, "HSE06+rVV10": 1.12, "rev-vdW-DF2": 1.65, "RPBE": 0.95}, {"member": "monolayer h-BN", "r²SCAN+rVV10": 0.19, "HSE06+rVV10": 0.22, "rev-vdW-DF2": 0.21, "RPBE": -0.1}], "agreement": {"margin": 0.1, "all methods": {"on_each_member's_sign": {"agree": 17, "disagree": 1}, "on_each_pair's_order": {"agree": 172, "disagree": 5, "too_close_to_tell": 13}}, "rev-vdW-DF2 against r²SCAN+rVV10": {"on_each_member's_sign": {"agree": 20, "disagree": 0}, "on_each_pair's_order": {"agree": 176, "too_close_to_tell": 12}, "mean_difference": -0.253, "mean_absolute_difference_as_percent_of_the_mean_size": 11.1, "mean_absolute_difference_in_changes_between_members_as_percent_of_their_mean_size": 10.8}, "RPBE against r²SCAN+rVV10": {"on_each_member's_sign": {"agree": 17, "disagree": 1}, "on_each_pair's_order": {"agree": 176, "too_close_to_tell": 12}, "mean_difference": -0.813, "mean_absolute_difference_as_percent_of_the_mean_size": 32.2, "mean_absolute_difference_in_changes_between_members_as_percent_of_their_mean_size": 10.8}, "HSE06+rVV10 against r²SCAN+rVV10": {"on_each_member's_sign": {"agree": 17, "disagree": 0, "too_close_to_tell": 1}, "on_each_pair's_order": {"agree": 142, "disagree": 1, "too_close_to_tell": 10}, "mean_difference": -0.287, "mean_absolute_difference_as_percent_of_the_mean_size": 13.0, "mean_absolute_difference_in_changes_between_members_as_percent_of_their_mean_size": 10.9}}}]}